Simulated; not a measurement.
{"formula": "Ba2FeReO6", "space_group": "I4/mmm", "property": "shifts of the vibrations at Γ with pressure", "method": {"name": "harmonic modes at Γ, from force constants by displacements in r²SCAN+U, in cells with 2% less and more volume, with the shape and atoms relaxed, in the same magnetic order", "program": "The DFT code, with our own scripts for the modes and their slopes", "known_error": "In our only test on a metal, Sb, the slope was nearly twice the measured one, while in 14 insulators without moments, half of 62 measured slopes, all under 10 cm⁻¹ per GPa, were met within 0.4."}, "notes": ["A Grüneisen parameter is −d ln ν/d ln V, and a slope is that times the frequency over the bulk modulus, both at zero pressure and 0 K.", "In our tests, two codes' Grüneisen parameters differed by up to 0.15 for lines above 170 cm⁻¹, and mostly by up to 0.4 for those from 90 to 150, and none under 90 was compared. For a line near 90 cm⁻¹ that pressure softens fast, they were −5.9 and −4.4.", "In our tests on 20 non-magnetic metals in r²SCAN, 1.5 times the k-points along each axis changed the highest line's Grüneisen parameter by 3% or less in 18, and by 10 and 14% in the other two.", "The k-points can move a metal's low modes far: in our tests a denser mesh raised one by half in one metal, and made a large imaginary one real in another.", "Wavevectors q are in the reciprocal axes of the conventional cell.", "The values leave out spin–orbit coupling.", "The remaining notes are on the crystal's structure and ground state.", "A non-collinear magnetic order, of which none was calculated, may be lower.", "The magnetic orders were compared without spin–orbit coupling, which is strong on Re, and can change which is lowest.", "r²SCAN+U can choose the wrong magnetic order, or give one to a crystal that really has none.", "With a U, an order of the d orbitals can distort a crystal far more than it really does."], "caution": "Some of these results are doubtful; see the notes after them.", "values": {"highest_mode_slope_cm-1_per_GPa": 3.4, "highest_mode_gruneisen_parameter": 0.6, "least_gruneisen_parameter_of_modes_from_50_cm-1": 0.52, "modes": [{"frequency_cm-1": 114, "symmetry": "Eg", "allowed_in": "Raman", "gruneisen_parameter": 2.4, "slope_cm-1_per_GPa": 2.0, "kinetic_energy_and_motion": "Ba 92%"}, {"frequency_cm-1": 122, "symmetry": "B1g", "allowed_in": "Raman", "gruneisen_parameter": 1.6, "slope_cm-1_per_GPa": 1.4, "kinetic_energy_and_motion": "Ba 100%"}, {"frequency_cm-1": 129, "symmetry": "Eu", "allowed_in": "infrared", "gruneisen_parameter": 2.9, "slope_cm-1_per_GPa": 2.7, "kinetic_energy_and_motion": "Ba 54%, Re 28%"}, {"frequency_cm-1": 130, "symmetry": "A2u", "allowed_in": "infrared", "gruneisen_parameter": 2.5, "slope_cm-1_per_GPa": 2.4, "kinetic_energy_and_motion": "Ba 55%, Re 27%"}, {"frequency_cm-1": 133, "symmetry": "Eg", "allowed_in": "Raman", "gruneisen_parameter": 1.9, "slope_cm-1_per_GPa": 1.8, "kinetic_energy_and_motion": "O 92%"}, {"frequency_cm-1": 145, "symmetry": "A2g", "allowed_in": "neither Raman nor infrared", "gruneisen_parameter": 2.0, "slope_cm-1_per_GPa": 2.1, "kinetic_energy_and_motion": "O 100%"}, {"frequency_cm-1": 190, "symmetry": "Eu", "allowed_in": "infrared", "gruneisen_parameter": 3.69, "slope_cm-1_per_GPa": 5.2, "kinetic_energy_and_motion": "Fe 87%"}, {"frequency_cm-1": 225, "symmetry": "A2u", "allowed_in": "infrared", "gruneisen_parameter": 1.61, "slope_cm-1_per_GPa": 2.7, "kinetic_energy_and_motion": "Fe 78%, O 18%"}, {"frequency_cm-1": 278, "symmetry": "B1u", "allowed_in": "neither Raman nor infrared", "gruneisen_parameter": 0.72, "slope_cm-1_per_GPa": 1.5, "kinetic_energy_and_motion": "O 100%"}, {"frequency_cm-1": 282, "symmetry": "Eu", "allowed_in": "infrared", "gruneisen_parameter": 0.98, "slope_cm-1_per_GPa": 2.1, "kinetic_energy_and_motion": "O 99%"}, {"frequency_cm-1": 324, "symmetry": "A2u", "allowed_in": "infrared", "gruneisen_parameter": 0.58, "slope_cm-1_per_GPa": 1.4, "kinetic_energy_and_motion": "O 58%, Re 36%"}, {"frequency_cm-1": 332, "symmetry": "Eu", "allowed_in": "infrared", "gruneisen_parameter": 0.52, "slope_cm-1_per_GPa": 1.3, "kinetic_energy_and_motion": "O 70%, Re 30%"}, {"frequency_cm-1": 343, "symmetry": "B1g", "allowed_in": "Raman", "gruneisen_parameter": 2.22, "slope_cm-1_per_GPa": 5.7, "kinetic_energy_and_motion": "O 100%"}, {"frequency_cm-1": 392, "symmetry": "Eg", "allowed_in": "Raman", "gruneisen_parameter": 0.55, "slope_cm-1_per_GPa": 1.6, "kinetic_energy_and_motion": "O 100%"}, {"frequency_cm-1": 408, "symmetry": "B2g", "allowed_in": "Raman", "gruneisen_parameter": 3.98, "slope_cm-1_per_GPa": 12.1, "kinetic_energy_and_motion": "O 100%; stretches Re–O"}, {"frequency_cm-1": 572, "symmetry": "A1g", "allowed_in": "Raman", "gruneisen_parameter": 1.44, "slope_cm-1_per_GPa": 6.1, "kinetic_energy_and_motion": "O 100%; stretches Re–O"}, {"frequency_cm-1": 574, "symmetry": "A2u", "allowed_in": "infrared", "gruneisen_parameter": 1.5, "slope_cm-1_per_GPa": 6.4, "kinetic_energy_and_motion": "O 97%; stretches Re–O"}, {"frequency_cm-1": 588, "symmetry": "Eu", "allowed_in": "infrared", "gruneisen_parameter": 1.36, "slope_cm-1_per_GPa": 6.0, "kinetic_energy_and_motion": "O 95%; stretches Re–O"}, {"frequency_cm-1": 758, "symmetry": "A1g", "allowed_in": "Raman", "gruneisen_parameter": 0.6, "slope_cm-1_per_GPa": 3.4, "kinetic_energy_and_motion": "O 100%; stretches Re–O"}], "bulk_modulus_GPa": 135, "percent_change_of_axes_for_1_percent_of_volume": {"a": 0.4, "c": 0.2}}, "measured": ["Measured on Ba2FeReO6 (Fm-3m): bulk modulus 152 GPa (powder, 295 K, synchrotron XRD in a diamond anvil cell to about 30 GPa)."], "structure": {"cell": {"a": 5.789, "c": 8}, "sites": [["Ba", "4d", 0, 0.5, 0.25], ["Fe", "2a", 0, 0, 0], ["Re", "2b", 0, 0, 0.5], ["O", "4e", 0, 0, 0.2563], ["O", "8h", 0.2664, 0.2664, 0]], "relaxed_in": "r²SCAN+U (U = 2.5 eV on Fe)", "starting_structure": "a calculated one from the Materials Project"}, "ground_state": {"method": "r²SCAN+U", "program": "dft", "energy_above_hull_meV_per_atom": 0, "magnetic_order": "ferrimagnetic"}, "notes_on_the_results": {"notes": ["In frozen waves, with the same functional and other k-points, the mode nearest to the one at 408 cm⁻¹ lies at 391, so that frequency is doubtful.", "If it's really a metal, free electrons largely hide the infrared lines.", "Its harmonic spectrum, by frozen waves, has a mode of 681i cm⁻¹ at the zone-boundary point q = (0, 0, 1), so the crystal may distort at 0 K, and all of this is for the undistorted structure. With a Hubbard U, so large an imaginary mode probably means that the electrons' calculated state is itself unstable, or nearly so, to an order of charges or orbitals that its cell or symmetry leaves out. It then doesn't show that the real crystal distorts. The numbers here are for that same state, and may be far off. r²SCAN can invent an imaginary mode in a magnetic metal: in our test it gave a stable ferromagnet (hcp Co) a large one, in two programs.", "The remaining notes are on the crystal's structure and ground state.", "The crystal's relaxation began in space group Fm-3m with 10 atoms in the primitive cell, and didn't keep that symmetry.", "The crystal comes out as a metal with its U, which suits insulators: a U favours moments, and an order of charges or orbitals that would open a gap can be missed.", "Spin–orbit coupling takes the ground state's density of states at the Fermi level from 0.28 to 0.20 per eV per atom."]}, "run_times": {"this_property": ["r²SCAN+U relaxation in a fixed cell, 5 runs (10 atoms, 9×9×9 k-mesh, spin-polarised): from 13 s (1 step) to 26 s (4 steps) on 16 vCPUs (AMD EPYC), summing to 1.8 min.", "r²SCAN+U finite-difference Γ-point phonons with their ground state, 3 runs (10 atoms, 9×9×9 k-mesh, spin-polarised): 7.8 to 9.7 min each on 16 vCPUs (Intel Xeon), summing to 26 min.", "Together these used 7.4 vCPU-hours."]}}